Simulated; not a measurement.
{"formula": "Ta2Ni3S8", "space_group": "Pbam", "property": "lattice thermal conductivity", "of": {"temperature_K": 300}, "method": {"name": "the phonons' Boltzmann equation with three-phonon, four-phonon and isotope scattering, and wave-like tunnelling between branches, on forces from r²SCAN", "program": "The DFT code, phono3py 4.13 and FourPhonon 1.3, with our own scripts for the force constants", "known_error": "In our test of r²SCAN near 300 K on 44 crystals that are bonded in three dimensions, it lay typically 13% above single crystals' measured values and 50% above polycrystals', and one in ten was off by a factor of 2."}, "notes": ["The conductivity is a mean over directions, for the perfect lattice as it is at 0 K, whether or not that survives to this temperature.", "The force constants were fitted to the forces in 54 randomly displaced supercells, with Born charges found by perturbation theory with r²SCAN.", "The strongest bonds set the cubic forces' share, which says little of a loosely held atom.", "The carriers' medians are weighted by the heat that each mode carries, and that of the free path needn't be the product of the other two. These medians follow whichever modes still carry the heat, so more scattering can raise them.", "The carriers' speed along a direction is only its part that way, and the figures that name no direction are of the mean.", "Branches are counted from the lowest at each wavevector.", "The phonons' mesh has 225 wavevectors, and a listed mode's share of the heat is that of all its equivalent wavevectors together. The modes nearest Γ also stand for the longer waves that the mesh misses, so their shares, and those of the lowest frequencies, depend on the mesh.", "Tunnelling between branches is in the conductivity, and is left out of the shares of the heat and of the medians.", "The grains' walls are taken to scatter every phonon. The values by axis within one grain include tunnelling.", "The crystal is taken as perfectly ordered, and any mixing of its elements on one kind of site, as in a solid solution, would usually lower the conductivity, and greatly if their masses differ widely.", "An element's sites are numbered in the order in which the structure lists them.", "Wavevectors q are in the reciprocal axes of the conventional cell.", "The values leave out spin–orbit coupling."], "values": {"conductivity_W_per_m_K": 17, "conductivity_by_axis_W_per_m_K": {"a": 7.1, "b": 4.7, "c": 38}, "isotopically_pure_conductivity_W_per_m_K": 17, "conductivity_in_100_nm_grains_W_per_m_K": 8.3, "conductivity_by_axis_within_one_100_nm_grain_W_per_m_K": {"a": 2.5, "b": 1.8, "c": 21}, "frequency_below_which_heat_is_carried_in_100_nm_grains_cm-1": {"50%": 84, "90%": 166}, "percent_of_heat_by_the_lowest_three_branches_in_100_nm_grains": 28, "lattice_thermal_diffusivity_mm2_per_s": 8.6, "isochoric_heat_capacity_MJ_per_m3_K": 1.91, "heat_carriers": {"median_free_path_nm": 110, "median_speed_km_per_s": 2.4, "median_lifetime_ps": 38, "percent_of_heat_capacity_that_carries_half_the_heat": 1.9}, "heat_carriers_along_the_best_direction": {"median_speed_km_per_s": 2.4, "median_lifetime_ps": 27, "percent_of_heat_capacity_that_carries_half_the_heat": 2.0}, "heat_carriers_along_the_worst_direction": {"median_speed_km_per_s": 1.7, "median_lifetime_ps": 88, "percent_of_heat_capacity_that_carries_half_the_heat": 0.2}, "frequency_below_which_heat_is_carried_cm-1": {"50%": 57, "90%": 143}, "percent_of_heat_by_frequency_cm-1": {"0 to 20": 8, "20 to 40": 18, "40 to 60": 27, "60 to 80": 13, "80 to 100": 10, "100 to 120": 8, "120 to 140": 5, "140 to 160": 3, "160 to 180": 3, "over 180": 4}, "percent_of_heat_by_branch": {"1": 17, "2": 14, "3": 12, "4": 8, "5": 7, "6": 3, "7 to 78": 39}, "modes_that_carry_the_most_heat": [{"branch": 1, "at": "q = (1/5, 0, 0)", "equivalent_wavevectors": 2, "frequency_cm-1": 14, "speed_km_per_s": 2.1, "lifetime_ps": 730, "percent_of_heat": 2.7}, {"branch": 3, "at": "q = (1/5, 0, 1/15)", "equivalent_wavevectors": 4, "frequency_cm-1": 41, "speed_km_per_s": 4.5, "lifetime_ps": 87, "percent_of_heat": 2.6}, {"branch": 5, "at": "q = (1/5, 1/3, 1/15)", "equivalent_wavevectors": 8, "frequency_cm-1": 48, "speed_km_per_s": 3.4, "lifetime_ps": 74, "percent_of_heat": 2.4}, {"branch": 4, "at": "q = (0, 1/3, 1/15)", "equivalent_wavevectors": 4, "frequency_cm-1": 45, "speed_km_per_s": 3.9, "lifetime_ps": 88, "percent_of_heat": 2.2}, {"branch": 1, "at": "q = (1/5, 1/3, 1/15)", "equivalent_wavevectors": 8, "frequency_cm-1": 25, "speed_km_per_s": 2.2, "lifetime_ps": 120, "percent_of_heat": 1.7}, {"branch": 2, "at": "q = (0, 0, 1/15)", "equivalent_wavevectors": 2, "frequency_cm-1": 14, "speed_km_per_s": 2.3, "lifetime_ps": 370, "percent_of_heat": 1.7}, {"branch": 2, "at": "q = (1/5, 1/3, 0)", "equivalent_wavevectors": 4, "frequency_cm-1": 21, "speed_km_per_s": 2.3, "lifetime_ps": 150, "percent_of_heat": 1.3}, {"branch": 4, "at": "q = (2/5, 1/3, 1/15)", "equivalent_wavevectors": 8, "frequency_cm-1": 50, "speed_km_per_s": 3.0, "lifetime_ps": 67, "percent_of_heat": 1.3}], "heat_capacity_weighted_anharmonic_linewidth_percent_of_frequency": 0.63, "cubic_forces_at_classical_thermal_displacements_percent_of_harmonic": 15, "four_phonon_percent_of_heat_carrying_phonons_scattering": 3, "tunnelling_percent_of_conductivity": 1}, "structure": {"cell": {"a": 10.36, "b": 14.264, "c": 3.327}, "sites": [["Ni", "2a", 0, 0, 0], ["Ni", "4g", 0.1484, 0.2681, 0], ["Ta", "4h", 0.1888, 0.8742, 0.5], ["S", "4g", 0.015, 0.8455, 0], ["S", "4g", 0.2122, -0.0002, 0], ["S", "4h", 0.0788, 0.3604, 0.5], ["S", "4h", 0.2321, 0.7086, 0.5]], "relaxed_in": "r²SCAN", "starting_structure": "a measured one from the Crystallography Open Database"}, "ground_state": {"method": "r²SCAN", "program": "dft", "energy_above_hull_meV_per_atom": 0, "magnetic_order": "none"}, "notes_on_the_results": {"notes": ["The conductivity would be 4% higher without four-phonon scattering, and 7% lower in the relaxation-time approximation.", "Our own correction for the longest sound waves, which phono3py's mesh samples poorly, gives 9% of the conductivity.", "By the fitted force constants, the lowest optical mode at Γ is 33 cm⁻¹, moving the atoms mostly along c, with 51% of its kinetic energy on Ta, 33% on S and 16% on Ni (16% on Ni2); and the lowest mode of the waves that double the cell, at q = (0, 1/2, 0), is 22 cm⁻¹, moving the atoms mostly along c, with 48% of its kinetic energy on Ta, 33% on S and 20% on Ni (15% on Ni2). Under 40 cm⁻¹ the fit can be off by tens of cm⁻¹, and can hide a weak instability. A mode can be low because its atoms are heavy, so these shares needn't show which atom is held most loosely.", "A separate calculation of its harmonic spectrum, by frozen waves, found no imaginary mode at its own wavevectors.", "The remaining notes are on the crystal's structure and ground state.", "At its size, the gap in r²SCAN is typically 20 to 40% too narrow, by our tests, and can be under half the real one."]}, "run_times": {"this_property": ["Drawing of randomly displaced supercells: 2 s on 4 vCPUs (Intel Xeon).", "r²SCAN single point, 58 runs: from 14 s (78 atoms, 5 k-points) to 88 s (130 atoms, 12 k-points) on 16 vCPUs (AMD EPYC), summing to 32 min.", "r²SCAN DFPT permittivity and Born charges with their ground state (26 atoms, 60 k-points, 144-point k-mesh for the density and further k-points of its own for the field's response): 4.7 min on 16 vCPUs (AMD EPYC).", "phono3py and FourPhonon, phonon Boltzmann transport with three-phonon scattering and randomly sampled four-phonon processes, after a fit of force constants to given forces (26 atoms, 225 three-phonon q-points): 3.6 min on 16 vCPUs (AMD EPYC).", "Together these used 11 vCPU-hours."]}}